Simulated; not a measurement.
{"material": "amorphous MgAl₂O₄", "defect": "O vacancy", "method": "These results are calculated by density functional theory, in the hybrid HSE06 unless a key names another functional. The film is modelled by 6 periodic cells, with no surface, which were chosen from 8 for a low energy and a wide gap. First the learned potential PET-MAD-S 1.6 quenched them from the melt at about 60 K/ps, with springs to keep hot anions from pairing. r²SCAN then aged each by keeping whichever of over 100 local disturbances lowered it, and r²SCAN+rVV10 relaxed it to zero stress. Plain r²SCAN then relaxed its atoms once more. Each site is a random O atom of a cell. The film only relaxes about the defect, and isn't melted or annealed with it. The search can move the defect by a bond or more, and to another place at each charge. Our plane-wave PAW DFT code relaxed each charge at fixed volume and spin, first in r²SCAN (500 eV) from distorted starts and from the neighbouring charges' structures, and then in HSE06 (450 eV) from the best of those, at the k-point (¼, ¼, ¼), with Γ too for the band edges. Spin–orbit coupling and zero-point motion are left out. Charged cells have Kumagai and Oba's correction, and vertical levels that of Gake et al., both in our own code, with the film's dielectric constants from perturbation theory in r²SCAN, at Γ in one to three of its cells. A carrier that is trapped away from the defect gets a point charge of its own, even in a neutral cell. With a distant carrier the correction is rough, and can be off by more than the error stated below.", "known_error": "In our tests, mostly on vacancies, H and main-group guests in oxides and nitrides, a site's thermodynamic level in HSE06 moved by 0.05 eV in VASP at the same structures (root mean square), by 0.2 in a cell four times as large, and by 0.2 with 60% more starts, which moved a mean of six sites by 0.1. Most hardly moved, and a few by 1 eV or more. Those starts moved HSE06's vertical levels by 0.4 eV, and formation energies in both HSE06 and r²SCAN by 0.2, apart from two sites in Si₃N₄. Where we compared them, HSE06's gaps of such cells lay from about 1.5 eV under measured ones (SiO₂ and AlN) to about 1 over (Nb₂O₅), so whether a level near an edge is in a real film's gap isn't settled.", "check_against_measurements": "In HSE06, eleven vertical levels in amorphous oxides were 0.9 eV from measured absorption, photoemission and detrapping energies (root mean square), which misses our bar of 0.6, though an absorption also has the attraction that these leave out. The error in a change was 1.2 eV, against 2.1 for predicting none. HSE06's thermodynamic levels in two silicate glasses failed against redox potentials in melts: under 80% of pairs were in order, and changes were worse than predicting none. A melt compensates each charge and these cells don't, and the errors follow the defect's charge, by about 1 eV for each unit.", "definitions": "A level is the Fermi level at which two relaxed charges are equal in energy, whatever barrier lies between them. A vertical level keeps the atoms of its first charge, and has no attraction between electron and hole. Each method's edges are its own highest filled and lowest empty levels of the same cell with nothing added. They can be tail states, and they and the film's own traps can lie on the miscoordinated atoms that a fast quench leaves. U is the level at which a charge gains an electron less that at which it loses one. It is given only at sites where every carrier is on or beside the defect, so its mean needn't be the difference of the mean levels. A carrier counts as spread if under about half of it lies in a sphere of 15 atoms' volume. So small a cell can't hold a shallow, hydrogen-like state. A state with no unpaired electron is spin-restricted. Each method has its own state of each charge, which is the lowest that it found, except that one with a spread carrier has to be 0.7 eV lower to count, and one with a carrier trapped elsewhere 0.5 eV. Charges that weren't tried can be lower, as the film itself can trap further carriers. A bond is any contact within 0.45 Å of the covalent radii's sum that no third atom bridges at over 80°. But two cations, or two anions, that have two N or O neighbours in common count as bonded only if they share a filled orbital near the gap. Formation energies have the Fermi level at the method's own valence edge, and exchange atoms with O₂ molecules. They leave out what the glass itself gained, where undoing the defect shows a gain. That as first relaxed is of the vacancy where it was made, with no search. An atom's spin or share is that in its Voronoi cell. Where a state lists contacts between the film's cations, two that have an N or O neighbour in common appear only if they share a filled orbital near the gap. A real bond can be missing from that list.", "charges_tried": ["+2", "+1", "0", "−1", "−2"], "site": "2 of 6", "place_angstrom": [10.39, 3.8, 8.21], "bonds_of_the_O_that_was_there_in_r2scan": "Al at 1.73, Al at 1.79, Mg at 2.10 Å", "the_host_cells_atoms_by_number_of_bonds_in_r2scan": {"Al": {"4": 19, "5": 10, "6": 1}, "Mg": {"4": 4, "5": 9, "6": 2}, "O": {"3": 37, "4": 21, "5": 2}}, "structure_before_relaxing_made_from_the_r2scan_host": {"lattice_angstrom": [[10.56, -0.087, -0.079], [-0.087, 10.398, -0.064], [-0.079, -0.064, 10.537]], "positions_angstrom": {"Al1": [5.94, 4.64, 3.95], "Al2": [5.95, 8.76, 10.22], "Al3": [5.32, 10.09, 2.38], "Al4": [1.57, 4.06, 5.1], "Al5": [8.89, 0.0, 6.68], "Al6": [9.71, 3.0, 6.85], "Al7": [7.87, 10.24, 4.1], "Al8": [3.29, 1.62, 6.0], "Al9": [7.21, 6.09, 9.44], "Al10": [3.18, 3.06, 10.16], "Al11": [3.85, 9.22, 8.39], "Al12": [7.29, 5.31, 6.71], "Al13": [7.19, 7.39, 4.43], "Al14": [5.62, 9.8, 5.71], "Al15": [7.66, 0.69, 9.35], "Al16": [1.58, 4.3, 8.34], "Al17": [3.23, 5.03, 2.87], "Al18": [1.91, 7.24, 1.39], "Al19": [8.94, 4.17, 0.92], "Al20": [9.5, 0.74, 1.58], "Al21": [7.02, 2.3, 2.41], "Al22": [2.99, 9.63, 4.07], "Al23": [2.11, 7.1, 7.51], "Al24": [0.29, 9.25, 0.01], "Al25": [0.28, 5.65, 2.69], "Al26": [8.62, 8.23, 8.34], "Al27": [1.85, 6.88, 4.58], "Al28": [1.07, 2.92, 1.7], "Al29": [1.96, 0.83, 8.61], "Al30": [5.17, 1.2, 8.77], "Mg31": [10.23, 6.02, 9.62], "Mg32": [6.69, 2.31, 6.57], "Mg33": [3.83, 2.1, 2.9], "Mg34": [4.25, 4.38, 7.03], "Mg35": [10.3, 2.08, 9.4], "Mg36": [4.41, 6.1, 9.24], "Mg37": [8.94, 4.28, 4.41], "Mg38": [4.57, 6.79, 5.51], "Mg39": [6.35, 3.65, 9.91], "Mg40": [0.56, 1.37, 4.51], "Mg41": [9.75, 6.82, 6.17], "Mg42": [5.39, 6.77, 1.65], "Mg43": [0.98, 9.42, 6.35], "Mg44": [2.75, 0.15, 0.73], "Mg45": [10.33, 8.89, 3.32], "O46": [0.87, 0.31, 9.89], "O47": [1.13, 6.06, 8.43], "O48": [6.85, 2.01, 8.51], "O49": [5.71, 8.7, 1.39], "O50": [0.41, 5.51, 4.59], "O51": [5.92, 5.77, 0.06], "O52": [4.77, 2.57, 9.85], "O53": [8.52, 5.19, 10.15], "O54": [1.61, 4.31, 2.65], "O55": [6.11, 6.34, 3.42], "O56": [0.61, 6.15, 0.96], "O57": [1.29, 9.89, 4.38], "O58": [5.68, 4.97, 5.69], "O59": [5.03, 10.1, 7.43], "O60": [9.62, 1.39, 7.53], "O61": [6.12, 9.73, 3.87], "O62": [10.45, 3.32, 0.46], "O63": [2.68, 2.33, 1.16], "O64": [8.12, 0.9, 2.69], "O65": [4.63, 2.36, 6.94], "O66": [4.52, 8.06, 9.48], "O67": [2.53, 2.45, 4.56], "O68": [9.96, 8.0, 9.45], "O69": [9.0, 1.08, -0.07], "O70": [9.61, 8.75, 6.77], "O71": [0.25, 1.66, 2.55], "O72": [1.13, 7.42, 6.07], "O73": [-0.03, 3.13, 5.34], "O74": [9.53, 0.26, 4.97], "O75": [7.96, 9.85, 8.13], "O76": [8.36, 6.48, 7.75], "O77": [3.07, 4.66, 9.46], "O78": [8.13, 3.71, 6.42], "O79": [8.14, 6.05, 5.21], "O80": [3.52, 0.34, 9.36], "O81": [7.22, 0.48, 5.85], "O82": [3.3, 7.98, 4.54], "O83": [6.11, 8.03, 5.73], "O84": [5.53, 1.43, 2.25], "O85": [2.94, 5.44, 4.57], "O86": [2.28, 4.03, 6.73], "O87": [1.94, 0.85, 6.87], "O88": [2.26, 8.82, 7.86], "O89": [4.11, 0.25, 5.17], "O90": [1.86, 2.53, 9.07], "O91": [3.5, 10.23, 2.47], "O92": [10.05, 9.51, 1.48], "O93": [7.49, 3.19, 0.99], "O94": [1.05, 7.36, 3.04], "O95": [9.29, 4.79, 2.52], "O96": [6.24, 5.06, 8.22], "O97": [1.91, 8.72, 0.55], "O98": [3.41, 6.4, 1.8], "O99": [7.15, 3.38, 3.81], "O100": [6.13, 0.09, 10.0], "O101": [7.28, 7.84, 9.6], "O102": [3.73, 6.42, 7.29], "O103": [4.6, 3.99, 2.98], "O104": [8.44, 8.5, 3.86]}}, "gap_in_hse06_ev": 5.35, "gap_in_r2scan_ev": 4.29, "levels": [{"charges": "+2/+1", "above_valence_edge_in_hse06_ev": 4.22, "below_conduction_edge_in_hse06_ev": 1.13, "above_valence_edge_in_r2scan_ev": 3.35}, {"charges": "+1/0", "above_valence_edge_in_hse06_ev": 3.51, "below_conduction_edge_in_hse06_ev": 1.83, "above_valence_edge_in_r2scan_ev": 2.74}, {"charges": "0/−1", "above_valence_edge_in_hse06_ev": 5.52, "below_conduction_edge_in_hse06_ev": -0.17, "above_valence_edge_in_r2scan_ev": 4.68, "notes_on_hse06": ["Here it lies above the conduction edge, so charge −1 is at best metastable."]}, {"charges": "−1/−2", "above_valence_edge_in_hse06_ev": 4.92, "below_conduction_edge_in_hse06_ev": 0.43, "above_valence_edge_in_r2scan_ev": 4.15}, {"charges": "+2/0", "above_valence_edge_in_hse06_ev": 3.87, "below_conduction_edge_in_hse06_ev": 1.48, "above_valence_edge_in_r2scan_ev": 3.04}, {"charges": "0/−2", "above_valence_edge_in_hse06_ev": 5.22, "below_conduction_edge_in_hse06_ev": 0.13, "above_valence_edge_in_r2scan_ev": 4.42}], "vertical_levels": [{"from_charge": "+1", "to_charge": "+2", "above_valence_edge_in_hse06_ev": 1.07, "below_conduction_edge_in_hse06_ev": 4.28}, {"from_charge": "+1", "to_charge": "0", "above_valence_edge_in_hse06_ev": 4.98, "below_conduction_edge_in_hse06_ev": 0.37}, {"from_charge": "0", "to_charge": "+1", "above_valence_edge_in_hse06_ev": 1.92, "below_conduction_edge_in_hse06_ev": 3.43}, {"from_charge": "−1", "to_charge": "0", "above_valence_edge_in_hse06_ev": 3.41, "below_conduction_edge_in_hse06_ev": 1.94}, {"from_charge": "−1", "to_charge": "−2", "above_valence_edge_in_hse06_ev": 6.47, "below_conduction_edge_in_hse06_ev": -1.12, "notes_on_hse06": ["Here it lies within the conduction band."]}, {"from_charge": "−2", "to_charge": "−1", "above_valence_edge_in_hse06_ev": 2.84, "below_conduction_edge_in_hse06_ev": 2.5}], "u_by_charge_in_hse06_ev": {"+1": -0.7, "0": 2.01, "−1": -0.6}, "neutral_formation_energy_as_first_relaxed_in_hse06_ev": 5.97, "neutral_formation_energy_as_first_relaxed_in_r2scan_ev": 6.25, "states_in_hse06": [{"charge": "+2", "unpaired_electrons": 0, "lowest_of_the_charges_tried_at_fermi_levels": "below 3.87 eV", "formation_energy_in_hse06_ev": -1.76, "formation_energy_in_r2scan_ev": 0.16, "correction_included_in_hse06_ev": 0.57, "O_atoms_that_moved_over_1.2_angstrom_and_may_have_moved_the_defect": 1, "unpaired_electrons_tried_in_either_method": [0], "starts": {"HSE06": 1, "r²SCAN": 11}, "largest_force_ev_per_angstrom": 0.023, "relaxed_positions_of_atoms_that_moved_over_0.15_angstrom": {"Al5": [8.75, -0.01, 6.78], "Al10": [3.34, 2.68, 10.15], "Al11": [4.08, 8.49, 7.99], "Al15": [7.53, 0.61, 9.42], "Al16": [1.65, 4.49, 8.22], "Al23": [1.89, 7.34, 7.47], "Al29": [2.0, 0.22, 8.46], "Mg34": [4.49, 4.26, 7.22], "Mg35": [10.17, 1.91, 9.38], "Mg36": [4.05, 5.91, 10.04], "Mg39": [6.56, 3.6, 9.93], "Mg41": [9.64, 6.96, 6.1], "Mg42": [5.55, 6.8, 1.73], "Mg43": [0.56, 9.66, 6.0], "Mg45": [10.35, 8.83, 3.17], "O52": [4.98, 2.64, 9.91], "O57": [1.26, 9.97, 4.18], "O59": [4.89, 9.94, 7.44], "O60": [9.46, 1.39, 7.55], "O66": [4.45, 7.86, 9.56], "O72": [1.02, 7.65, 5.99], "O74": [9.59, 0.26, 5.1], "O75": [7.83, 9.8, 8.19], "O77": [2.91, 4.26, 9.46], "O80": [3.29, 1.01, 9.35], "O86": [2.49, 4.24, 6.72], "O88": [2.3, 8.93, 8.11], "O90": [0.22, 3.54, 8.27], "O98": [3.44, 6.35, 1.53], "O100": [5.93, 0.04, 9.98], "O102": [3.61, 6.98, 7.15]}}, {"charge": "+1", "unpaired_electrons": 1, "carriers": "on or beside the defect", "formation_energy_in_hse06_ev": 2.46, "formation_energy_in_r2scan_ev": 3.51, "correction_included_in_hse06_ev": 0.18, "atoms_with_most_spin": [{"atom": "Al6", "spin": 0.43, "from_where_the_vacancy_was_made_angstrom": 1.7, "bonds": "O at 1.74, O at 1.76, O at 1.77 Å"}, {"atom": "Al16", "spin": 0.17, "from_where_the_vacancy_was_made_angstrom": 1.9, "bonds": "O at 1.74, O at 1.77, O at 1.83, O at 1.85 Å"}], "unpaired_electrons_tried_in_either_method": [1], "starts": {"HSE06": 1, "r²SCAN": 21}, "largest_force_ev_per_angstrom": 0.02, "relaxed_positions_of_atoms_that_moved_over_0.15_angstrom": {"Mg35": [10.24, 1.88, 9.51], "Mg41": [9.64, 6.94, 6.18], "O47": [0.95, 5.87, 8.33], "O60": [9.64, 1.52, 7.62], "O74": [9.52, 0.36, 5.08]}}, {"charge": "0", "unpaired_electrons": 0, "carriers": "on or beside the defect", "lowest_of_the_charges_tried_at_fermi_levels": "above 3.87 eV and below 5.22 eV", "formation_energy_in_hse06_ev": 5.97, "formation_energy_in_r2scan_ev": 6.25, "shortest_new_or_shortened_unbridged_contacts_between_the_films_cations": ["Al6–Al16 at 2.71 Å"], "other_minima": [{"uncorrected_energy_over_this_in_hse06_ev": 0.06, "unpaired_electrons": 0}], "unpaired_electrons_tried_in_either_method": [0, 2], "starts": {"HSE06": 2, "r²SCAN": 23}, "largest_force_ev_per_angstrom": 0.028, "relaxed_positions_of_atoms_that_moved_over_0.15_angstrom": {"Al6": [9.85, 3.1, 6.9], "Al16": [1.47, 4.23, 8.2], "O47": [0.96, 5.98, 8.3]}}, {"charge": "−1", "unpaired_electrons": 1, "carriers": "on or beside the defect", "formation_energy_in_hse06_ev": 11.49, "formation_energy_in_r2scan_ev": 10.93, "correction_included_in_hse06_ev": 0.23, "O_atoms_that_moved_over_1.2_angstrom_and_may_have_moved_the_defect": 1, "shortest_new_or_shortened_unbridged_contacts_between_the_films_cations": ["Al10–Al29 at 2.73 Å"], "atoms_with_most_spin": [{"atom": "Al10", "spin": 0.38, "from_where_the_vacancy_was_made_angstrom": 4.0, "bonds": "O at 1.74, O at 1.82, O at 2.01, Al at 2.73 Å"}, {"atom": "Al17", "spin": 0.13, "from_where_the_vacancy_was_made_angstrom": 6.0, "bonds": "O at 1.74, O at 1.76, O at 1.82, O at 1.82 Å"}], "other_minima": [{"uncorrected_energy_over_this_in_hse06_ev": -0.26, "unpaired_electrons": 1, "carriers": "some trapped elsewhere in the film"}], "unpaired_electrons_tried_in_either_method": [1], "starts": {"HSE06": 5, "r²SCAN": 24}, "largest_force_ev_per_angstrom": 0.034, "relaxed_positions_of_atoms_that_moved_over_0.15_angstrom": {"Al10": [3.2, 3.19, 10.27], "Al17": [3.2, 4.96, 2.7], "Al29": [2.11, 1.19, 8.77], "Al30": [5.18, 1.13, 8.99], "Mg36": [4.55, 6.08, 9.09], "Mg43": [1.06, 9.45, 6.48], "O52": [4.77, 2.5, 10.03], "O63": [2.64, 2.11, 1.26], "O65": [4.67, 2.45, 6.75], "O77": [3.37, 4.49, 9.0], "O87": [2.03, 0.91, 7.02], "O90": [0.0, 3.71, 8.26]}}, {"charge": "−2", "unpaired_electrons": 0, "carriers": "on or beside the defect", "lowest_of_the_charges_tried_at_fermi_levels": "above 5.22 eV", "formation_energy_in_hse06_ev": 16.41, "formation_energy_in_r2scan_ev": 15.08, "correction_included_in_hse06_ev": 0.76, "O_atoms_that_moved_over_1.2_angstrom_and_may_have_moved_the_defect": 1, "shortest_new_or_shortened_unbridged_contacts_between_the_films_cations": ["Al10–Al17 at 2.57 Å", "Al10–Al29 at 2.80 Å"], "other_minima": [{"uncorrected_energy_over_this_in_hse06_ev": -0.36, "unpaired_electrons": 0, "carriers": "some trapped elsewhere in the film"}, {"uncorrected_energy_over_this_in_hse06_ev": 0.1, "unpaired_electrons": 0}], "unpaired_electrons_tried_in_either_method": [0], "starts": {"HSE06": 3, "r²SCAN": 21}, "largest_force_ev_per_angstrom": 0.027, "relaxed_positions_of_atoms_that_moved_over_0.15_angstrom": {"Al4": [1.65, 4.06, 4.93], "Al10": [3.25, 3.31, 10.27], "Al16": [1.68, 4.2, 8.26], "Al17": [3.23, 4.73, 1.91], "Al29": [2.12, 1.21, 8.81], "Al30": [5.18, 1.11, 8.99], "Mg31": [10.37, 6.08, 9.68], "Mg34": [4.1, 4.39, 6.87], "Mg36": [4.58, 6.07, 9.05], "Mg43": [1.07, 9.44, 6.49], "O47": [1.24, 5.94, 8.48], "O52": [4.76, 2.48, 10.01], "O60": [9.46, 1.4, 7.51], "O63": [2.55, 1.95, 1.38], "O65": [4.67, 2.47, 6.68], "O71": [0.05, 1.74, 2.59], "O77": [3.41, 4.48, 8.88], "O85": [2.94, 5.39, 4.73], "O86": [2.19, 3.82, 6.63], "O87": [2.04, 0.88, 7.07], "O90": [-0.03, 3.71, 8.27], "O91": [3.54, 10.01, 2.52]}}]}